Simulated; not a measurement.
{"property": "core-level binding energies and their shifts (XPS)", "molecule": "GaBr3", "molecule_name": "gallium tribromide", "structure_from": "One conformer of a single free molecule, which r²SCAN+rVV10 in our DFT code relaxed from the learned potential OrbMol's. Some such vapours are largely dimers, and some of these compounds may never have been made.", "series": ["Core levels of compounds of Ga, as free molecules, changing the ligands", "Core levels of the compounds MBr3, as free molecules, changing the central atom M"], "definition": "A binding energy is the energy that takes one electron out of that atom's core shell, with the other electrons relaxed and the nuclei held, as in the main line of an X-ray photoelectron spectrum (XPS). It counts from the vacuum level. A shift is this line less the other, so that a positive one is a higher binding energy. Its initial-state part is the change in the depth of the shell's Kohn–Sham level without a hole, and its final-state part is the rest, which is negative where the hole is better screened. Satellites, multiplets and vibrations are left out.", "method": "Plane-wave PAW DFT in VASP 6.6.1, in r²SCAN, HSE06, RPBE and PBEsol, all on that one structure, with a cutoff of 450 eV, real-space projectors, Gaussian smearing of 0.05 eV and a cube 14 Å wide, with the Coulomb kernel cut off. The PAW files are Ga_d and Br_GW. Each energy is the difference of two self-consistent total energies, with and without the hole (ΔSCF). The hole is spherical and has no spin, and the rest of the core is frozen. The runs have no spin. The electron leaves the molecule. With a hole the bands' fillings are held, with few or no empty bands, so VASP's warnings of too few bands and of their order are expected. The energy is minimised until a step gains under 3 meV, or for at most 40 steps (twice, if those still gain over 30), in PBEsol from the ground state's orbitals, and then in each other functional from the last one's. That aims at the state which grows out of the ground state, though where the hole pulls an empty level down, electrons can drift into it. Charges are Bader's, from critic2, and count the hole's own. They're only a rough guide to a shift, since a hole makes its atom's basin swell, and the border between two atoms of one element moves easily.", "scale": "The calculation gives only differences, so each functional is made to match one measured line of each element, which no shift depends on: Ga 2p3/2 at 1116.4 eV from the Fermi level in gallium (as given by the X-Ray Data Booklet), with HSE06 made to match r²SCAN on GaMe3 gas instead; Br 3d5/2 at 77.36 eV in HBr gas (as given by Beach, 1985). ", "known_errors": "Our lab check was on free molecules. r²SCAN missed 90 measured shifts between two gases or two atoms of one by 0.14 eV on average, or 7% of their mean size (HSE06 by 0.16 eV, RPBE by 0.21 eV and PBEsol by 0.17 eV), and by 0.8 at most, and had the right sign in 86 of the 86 of 0.2 eV or more. That met our own marks. It didn't cover all of this molecule's elements. The scale of Ga is set in a metallic crystal, and carries over to other materials less well. On such scales r²SCAN's binding energies of gases were off from measurements by -0.1 to +0.1 eV for Sn, -1.2 to -0.3 eV for Ti, -1.1 to -0.3 eV for Cr, +0.3 to +0.4 eV for Fe and +0.2 to +0.9 eV for Co (at most 0.3%), and no other element was tested. A distance between such a line and another element's has that error too, and shifts between like compounds should be surer. On the molecules by which we chose the PAW files, r²SCAN's shifts differed on average from those of all-electron PySCF, whose whole core relaxes, by 0.04 eV for Ga (2%; 4 molecules; 0.29 eV in the final-state part alone) and 0.08 eV for Br (3%; 4 molecules; 0.01 eV in the final-state part alone). A line also depends on its structure: bonds 0.02 Å shorter moved one molecule's Hf 4f by 0.22 eV.", "second_code": "PySCF repeated the shifts on the same structures, also with a spherical hole that has no spin, but always in the line's own shell, and with the whole core relaxed. Its r²SCAN has all electrons, scalar relativity (X2C), and Dyall's triple-zeta basis, with its core functions on the hole's atom. That missed 84 of our check's measured shifts by 0.14 eV on average, or 7%, where VASP's r²SCAN missed them by 0.13.", "lines": [{"line": "Ga 2p3/2", "atom": "Ga1", "which_is": "Ga bonded to 3 Br", "atoms_like_it_with_itself": 1, "bond_lengths_ang": {"Br": [2.25, 2.25, 2.25]}, "binding_energy_eV": {"r²SCAN": 1125.75, "HSE06": 1125.84, "RPBE": 1125.43, "PBEsol": 1125.52}, "shifts": [{"from": "free GaMe3's Ga bonded to 3 C", "eV": {"r²SCAN": 2.59, "HSE06": 2.69, "RPBE": 2.42, "PBEsol": 2.44}, "initial-state_part_in_r²SCAN_eV": 2.76, "final-state_part_in_r²SCAN_eV": -0.17}], "that_shift_in_PySCF": {"eV": {"r²SCAN": 2.55}}, "in_r²SCAN": {"bader_charge_without_and_with_the_hole_e": [1.33, 1.5]}}, {"line": "Br 3d5/2", "atom": "Br2", "which_is": "Br bonded to Ga", "atoms_like_it_with_itself": 3, "bond_lengths_ang": {"Ga": [2.25]}, "binding_energy_eV": {"r²SCAN": 76.35, "HSE06": 76.36, "RPBE": 76.27, "PBEsol": 76.36}, "shifts": [{"from": "free HBr's Br bonded to H", "eV": {"r²SCAN": -1.01, "HSE06": -1.0, "RPBE": -1.09, "PBEsol": -1.0}, "initial-state_part_in_r²SCAN_eV": 0.15, "final-state_part_in_r²SCAN_eV": -1.16}], "that_shift_in_PySCF": {"eV": {"r²SCAN": -0.97}}, "in_r²SCAN": {"bader_charge_without_and_with_the_hole_e": [-0.44, 0.21]}}], "agreement_of_the_functionals": {"shifts_whose_sign_they_agree_on": 2, "shifts_whose_sign_they_disagree_on": 0, "their_mean_span": "0.18 eV, or 10% of the shifts' mean size"}, "structure": {"about": "In Å. The atoms with lines are numbered.", "atoms": ["Ga1 0.00 0.00 0.00", "Br2 1.16 -0.05 1.92", "Br -2.14 -0.69 -0.04", "Br 0.97 0.75 -1.88"]}, "run_times": ["a molecule's ground state and core hole in PySCF, in r²SCAN, 2 runs (4 atoms): 54 to 60 s each on 16 vCPUs (Intel Xeon)."]}